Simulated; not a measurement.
{"film": "amorphous Ga–Zn oxide (Ga:Zn = 1:2)", "defect": "one H in an oxygen vacancy", "method": "Plane-wave PAW DFT in VASP 6.6.1, with the potentials In_d, Ga_d_GW, Zn, O and H, at 450 eV, in a periodic amorphous cell of about 72 metal atoms, made self-consistent at the one k-point (¼, ¼, ¼). Each run begins with a rough one in PBEsol, which in a charged cell gives a BRMIX warning, as it starts from neutral atoms. Every run is a single point at a structure that r²SCAN relaxed in our DFT code, in a cell that a learned potential had quenched. A defect's structure is a minimum from a search about one site. It needn't be the lowest there, nor its charge the stable one. The cell has one defect for about 100 O, and a uniform background cancels any charge. Its O are matched to the perfect film's by the least movement, which also names any vacant site, and a distance from the defect is from the nearest of that site and its H. r²SCAN and LAK are meta-GGAs, and HSE06 is a screened hybrid. A shift is a core electron's binding energy, as XPS sees it, less its element's mean in the perfect cell. An initial-state shift has no hole, and is that of the depth of r²SCAN's 1s level, for the metals too. A shift with the hole comes from the cost in total energy of taking an electron from one atom's O 1s, In 3d, Ga 2p or Zn 2p shell and out of the cell, while the valence electrons relax, without spin, and the atoms and the other core electrons are held. That cost less the 1s level's depth is set against its mean over eight O, or two atoms of that metal, drawn at random from the perfect cell, and the difference is added to the initial-state shift. A defect's cell is aligned with the perfect one on the levels of the half of the atoms that lie furthest from the defect. The atoms described are any hydroxyl's O, the nearest metal to any H on metal and, where electrons are trapped, the nearby metal or pair of metals whose spheres gain most s electrons in r²SCAN. Beside an H, those must also match the metals that hold the electrons in our DFT code. If that leaves no O or no metal, the most changed one is added, which is that within 4 Å whose 1s level the defect moves most, up or down. In, Ga and Zn count as bonded to O within 2.65, 2.35 and 2.5 Å, and to H within 2.45, 2.2 and 2.25, and H to O within 1.3.", "film's_making": "The film is modelled by 7 cubic, periodic and stoichiometric cells of 156 atoms, with no surface and no hydrogen of their own. A learned potential cooled each from a melt, at 30 K/ps from 1,900 to 700 K, at no pressure. Most compositions were cooled more slowly, but those like this one then tend to crystallise. 1 more of this film's cells was dropped for beginning to crystallise. r²SCAN relaxed the cells to zero pressure, though a cube keeps a shear stress of about 1 GPa, and aged them: it put a vacancy (neutral, and +2) or a proton at each O, or a hydride beside each metal atom, relaxed, undid that and relaxed again, and kept any form that was over 0.04 eV lower with no O–O or metal–metal bond. A wider search can still find lower ones. A sputtered or ALD film isn't made so, and its structure may differ.", "known_errors": "An initial-state shift can have the wrong sign beside a defect: in our first 450 or so defects, r²SCAN's hole added 0.4 to 1.0 eV at a hydroxyl, and took 0.3 to 1.0 eV from a metal with trapped electrons, 0.2 ± 0.1 from a hydride's metal and 0.1 ± 0.2 from an O beside a vacancy. Beside a charged defect that was alone, with no free carriers, the shifts would be roughly 0.2 eV higher for each positive charge and lower for each negative one, which can be 100% of them, and that isn't added. The few drawn atoms leave the zero of the shifts with a hole unsure by about 0.04 eV, or 8% of a shift of 0.5 eV. In five defects' cells, a cutoff of 600 eV or four k-points moved r²SCAN's shifts by at most 0.01 eV, or 2% of their mean size. Between gases, such shifts were within about 5% of those of PySCF with all electrons, though each metal had only two or three gases. No larger cell was tried, and no second code has repeated a film.", "lab_check": "Against hydroxyls' measured O 1s shifts in eight crystalline hydroxides and oxyhydroxides, r²SCAN's were 14% (0.16 eV) off on average, mostly too small, which passes our bar of 25%. LAK's and HSE06's were 12% off. In amorphous InGaZnO₄, ZnGa₂O₄ and ZnAl₂O₄, seven separations of O 1s from a metal's line, less the same in that metal's own oxide, were 92% (0.23 eV) off in r²SCAN, which misses that bar, though the sources themselves scatter by 0.1 to 0.3 eV. The shifts of metal–metal bonds in GaSe and InSe had the right sign and were 33% too small, but are too few for a test. No shift at a vacancy or a hydride was checked.", "series": "XPS shifts: single H atoms in oxygen vacancies in amorphous Ga–Zn oxide (Ga:Zn = 1:2)", "cell": {"name": "cell 1, site 117", "atoms_with_no_defect": "Ga24 Zn48 O84", "side_Å": 12.56, "film's_density_g/cm³": 5.14}, "charge": "+1", "hydrogen_is": "H on metal", "metals_about_the_vacant_site_in_the_perfect_film": "Ga2Zn", "atoms_within_4_Å_of_the_defect_or_described_below,_by_their_numbers_in_this_cell,_xyz_in_Å": "the vacant site: 0.12 0.36 -0.43; H 155: 0.00 0.00 0.00; Ga 16: -0.70 -1.41 0.34; Zn 55: 0.37 0.30 1.85; O 146: 1.78 -0.43 -1.88; Ga 17: 1.88 1.48 -1.57; O 96: -1.03 -0.11 -2.79; O 99: -0.81 -1.29 2.23; O 85: 1.59 2.77 -0.29; O 74: 0.61 -2.73 0.48; O 88: -0.07 2.05 1.97; O 83: -2.27 -1.79 -0.46; Ga 3: 0.46 -1.12 -2.99; O 94: 1.98 -0.64 2.37; Zn 43: -2.66 -0.37 -1.81; O 89: -2.90 1.33 -1.00; Zn 27: 2.38 -2.06 1.00; O 102: 1.27 2.15 -3.13; Ga 9: 1.30 3.22 1.59; Zn 32: -0.66 1.36 -3.93; O 81: 3.74 1.10 -1.36; Ga 13: 3.61 -0.78 -1.64", "about_this_form": ["The film doesn't go back once this defect is undone, so its changes include a lasting rearrangement."], "atoms": [{"line": "O 1s of atom 89", "is": "the most changed O within 4 Å", "neighbours_(and_how_many_O_each_metal_has)": "Ga at 1.80 Å (4 O), Zn at 1.90 Å (4 O), Zn at 1.98 Å (4 O)", "from_the_defect_Å": 3.23, "in_the_perfect_film": "Ga at 1.87 Å (4 O), Zn at 1.97 Å (4 O), Zn at 2.00 Å (4 O), Zn at 2.17 Å (4 O)", "moved_from_there_Å": 0.18, "initial-state_shift_in_r²SCAN_eV": -0.68, "of_which_the_change_from_the_perfect_film_eV": -1.34, "shift_with_the_hole_eV": {"r²SCAN": -0.63, "LAK": -0.63, "HSE06": -0.65}}, {"line": "Ga 2p of atom 16", "is": "the nearest metal to an H on metal", "neighbours": "O at 1.80, 1.86 and 1.89 Å; H at 1.61 Å; nearest metal Zn at 2.52 Å", "from_the_defect_Å": 1.61, "in_the_perfect_film": "O at 1.81, 1.85, 1.86 and 1.88 Å; nearest metal Zn at 2.65 Å", "moved_from_there_Å": 0.28, "initial-state_shift_in_r²SCAN_eV": 0.29, "of_which_the_change_from_the_perfect_film_eV": 0.39, "shift_with_the_hole_eV": {"r²SCAN": 0.15, "LAK": 0.11, "HSE06": 0.15}}], "other_atoms_within_4_Å": {"columns": "the atom (and its neighbours), its distance from the defect in Å, its initial-state shift in r²SCAN, and the change in that from the perfect film, in eV", "rows": ["Zn 55 (3 O and 1 H, was 4 O) 1.91 0.71 0.51", "O 146 (Ga3) 2.34 0.82 0.73", "Ga 17 (4 O, was 5 O) 2.37 0.63 0.52", "O 96 (GaZn2) 2.66 -0.36 -0.07", "O 99 (GaZn3) 2.70 -0.07 0.25", "O 85 (Ga3) 2.82 0.16 0.19", "O 74 (Ga2Zn) 2.84 0.05 -0.22", "O 88 (GaZn2) 2.84 -0.37 -0.19", "O 83 (GaZn3) 2.93 0.27 0.42", "Ga 3 (4 O) 2.97 -0.27 -0.02", "O 94 (Zn4, was Zn3) 3.15 0.33 0.86", "Zn 43 (4 O) 3.20 -0.49 -0.43", "Zn 27 (4 O) 3.30 0.08 0.24", "O 102 (GaZn3) 3.43 0.02 0.09", "Ga 9 (5 O, was 4 O) 3.69 -0.06 -0.02", "Zn 32 (4 O) 3.72 -0.01 0.08", "O 81 (Ga3) 3.80 0.69 0.26", "Ga 13 (4 O) 3.86 0.52 0.26"]}, "initial-state_shifts_in_r²SCAN_of_the_cell's_83_O": {"mean_change_from_the_perfect_film_of_the_11_within_4_Å_eV": 0.09, "greatest_eV": {"here": 0.98, "at_the_same_sites_in_the_perfect_film": 1.04}, "number_over_+0.8_eV": {"here": 6, "at_the_same_sites_in_the_perfect_film": 3}}, "rough_addition_to_the_shifts_beside_the_defect_if_it_were_alone,_with_no_background_or_free_carriers,_as_a_point_charge_in_the_film's_calculated_static_permittivity_eV": 0.25, "mean_seconds_for_one_hole_on_16_vCPUs,_with_the_last_two_starting_from_r²SCAN's_orbitals": {"the start in PBEsol": 200, "r²SCAN": 272, "LAK": 268, "HSE06": 2476}, "run_times": ["r²SCAN ground state, with core levels and field gradients, in VASP, 2 runs (156 atoms): 458 to 707 s each on 16 vCPUs (AMD EPYC).", "single points with a core hole in r²SCAN, then LAK, then HSE06, in VASP, 2 runs (156 atoms): 2,685 to 3,751 s each on 16 vCPUs (AMD EPYC).", "LAK ground state, with core levels and field gradients, in VASP (156 atoms): 552 s on 16 vCPUs (Intel Xeon).", "HSE06 ground state, with core levels and field gradients, in VASP (156 atoms): 2,220 s on 16 vCPUs (Intel Xeon)."]}